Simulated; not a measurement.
{"formula": "FeAs", "space_group": "Pnma", "property": "relaxed structure and formation energy", "method": {"name": "r²SCAN", "program": "dft", "known_error": "On magnetic metals in our tests, it missed measured formation enthalpies by 0.08 eV per atom and volumes by 2% on average. Its competing phases and elements may have used any of our builds. Put on one zero, their energies agreed within 0.13 meV per atom in nine of ten, but about one magnetic run in fifty ended in another state."}, "notes": ["A learned potential took the relaxation's first steps, and DFT finished it. No distortion of lower symmetry was looked for, except any that an order of spins or orbitals brings, so the crystal may be unstable against one.", "The hull is built from a list of measured and predicted phases of these elements, in the same method. Most of those were relaxed by a learned potential and then loosely by DFT, which in a few left the potential's cell as it was.", "In our tests the cohesive energies of 22 transition metals missed by 0.4 eV per atom on average, and a compound carries its elements' errors in proportion.", "The states at the Fermi level are averaged over about 0.1 eV.", "r²SCAN puts the magnetic metals Cr, Fe and Co too low in energy beside many of their compounds, so one that has been made can seem unstable, most of all where that element is among its competing phases. In our tests, the formation energies of CoSb, Co₂P, Zr₂Co, HfCo₂, FeGe, FeSi and Cr₃Si lay about 0.1 to 0.2 eV per atom above measured ones, but those of Pt's alloys with Cr or Fe (CrPt₃, FePt, FePt₃ and Fe₃Pt) lay about as far below.", "r²SCAN can give a metal moments that are too large, or that the real one lacks, and can choose the wrong order."], "structure": {"cell": {"a": 5.531, "b": 3.336, "c": 6.076}, "sites": [["Fe", "4c", 0.0042, 0.25, 0.2044], ["As", "4c", 0.2065, 0.25, 0.5744]], "relaxed_in": "r²SCAN", "before_relaxation": {"source": "a measured one from the Crystallography Open Database", "space_group": "Pnma", "cell": {"a": 5.44, "b": 3.371, "c": 6.026}, "sites": [["Fe", "4c", 0.0032, 0.25, 0.1993], ["As", "4c", 0.1992, 0.25, 0.5774]]}}, "values": {"formation_energy_eV_per_atom": -0.105, "energy_above_hull_meV_per_atom": 0, "cohesive_energy_eV_per_atom": 3.87, "band_gap_eV": 0.0, "states_at_fermi_level_per_eV_per_atom": 0.07, "unenhanced_sommerfeld_coefficient_mJ_per_K2_per_mol_of_atoms": 0.18, "density_g_per_cm3": 7.75, "volume_Å3_per_atom": 14.01, "magnetic_order": "antiferromagnetic", "kind_of_order_is_decided_in_this_method": true, "net_moment_μB_per_formula_unit": 0.0, "dimensions_of_bonding": 3, "is_polar": false, "nearest_neighbours_Å": {"Fe–As": 2.36}, "neighbours": {"Fe": "6 As (1 at 2.36, 4 at 2.44 and 1 at 2.51 Å) and 4 Fe (2 at 2.82 and 2 at 2.99 Å) [FeAs₆ octahedron, angles 74 to 103°]", "As": "6 Fe (1 at 2.36, 4 at 2.44 and 1 at 2.51 Å)"}, "lowest_mixture_of_other_formulas": [{"formula": "FeAs2", "space_group": "Pnnm", "share_of_atoms": 0.722, "formation_energy_eV_per_atom": -0.134, "structure_is_from": "the Materials Project"}, {"formula": "Fe14As", "space_group": "P-1", "share_of_atoms": 0.278, "formation_energy_eV_per_atom": -0.029, "structure_is_from": "our own calculations"}], "energy_above_that_mixture_meV_per_atom": 0}, "measured": ["Measured at an unlisted temperature: a = 5.440 Å, b = 3.371 Å and c = 6.026 Å (Lyman and Prewitt, Acta Crystallographica B, 1984; COD 9007667). The relaxed volume is 1.4% larger. In the measured cell, the relaxed fractional coordinates put every atom within 0.05 Å of its measured place.", "The measured magnetic order is antiferromagnetic, a non-collinear spin-density wave, at 15 K, by polarised neutron diffraction, on a single crystal (Rodriguez et al., arXiv:1012.5311, 2010).", "The measured ordered moment of its Fe atoms is 0.5 μB, taking the order as a simple spiral, at 4 K, by neutron diffraction, on a powder (Rodriguez et al., arXiv:1012.5311, 2010).", "The measured Néel temperature is 69.6 K, by neutron diffraction, on a single crystal (Rodriguez et al., arXiv:1012.5311, 2010).", "The measured direction of the moments is perpendicular to the 6.03 Å axis, with the larger amplitude along the 3.3 Å axis, at 15 K, by polarised neutron diffraction, on a single crystal (Rodriguez et al., arXiv:1012.5311, 2010).", "The measured bulk modulus is 113.5 GPa, at room temperature, by x-ray diffraction under pressure, on a powder (Jeffries et al., arXiv:1012.1391, 2010).", "The measured slope of the bulk modulus with pressure is 5.7, at room temperature, by x-ray diffraction under pressure, on a powder (Jeffries et al., arXiv:1012.1391, 2010).", "The measured Grüneisen parameter is 2.27, at room temperature, from expansion, compressibility and heat capacity (assessed by Gonzalez-Alvarez et al., Journal of Chemical Thermodynamics, 1989).", "The measured resistivity is about 300 μΩ cm, along b, at 300 K, by electrical transport measurements, on a single crystal (Campbell et al., arXiv:1703.03833, 2017). In this crystal's measurements the axes have been renamed where needed, so that they should be the calculated cell's. The papers may name them otherwise.", "The measured quadrupole splitting of its Fe atoms is 0.55 mm/s, at 295 K (quoted by Kitao et al., arXiv:0805.0041, 2008).", "The measured heat of fusion is 25.71 kJ per mole of atoms, at 1325 K, by drop calorimetry, on a powder (Gonzalez-Alvarez et al., The Journal of Chemical Thermodynamics, 1989).", "A real order can be non-collinear, or repeat over a longer distance than any of the few arrangements that are calculated.", "An ordered moment that is measured by neutrons includes the orbital part, and in an antiferromagnet is lowered by zero-point fluctuations of the spins, while a calculated one is the spin within a sphere.", "Measured: band gap 0 eV (metallic, no gap).", "Measured: density 7.83 g/cm³.", "Measured: density 7.85 g/cm³ (300 K).", "Measured: formation enthalpy -43.51 kJ/mol, or -0.2255 eV/atom (westerveldite, 298.15 K).", "Measured: formation enthalpy -43.51 kJ/mol (westerveldite, 298.15 K).", "Measured: volume 13.82 Å³/atom (diffraction).", "Measured: volume 13.81 Å³/atom (diffraction)."], "notes_on_the_results": {"notes": ["Through its 6 As, Fe shares faces with 2 Fe, edges with 6 Fe, and corners with 12 Fe (Fe–As–Fe 126 to 137°).", "The formation energy is relative to ferromagnetic bcc Fe and black As (not its usual form).", "Another structure of this formula, one built by analogy in space group P6_3/mmc, lies 50 meV per atom above the crystal.", "It has no gap, as the valence and conduction bands overlap, by at least 0.28 eV."]}, "run_times": {"relaxation_and_ground_state": ["r²SCAN single point, 14 runs: from 10 s (8 atoms, 400 k-points, light settings) to 99 s (8 atoms, 792 k-points, spin-polarised) on 4 vCPUs, summing to 5.9 min.", "r²SCAN single point, 9 runs (spin-polarised): from 6 s (8 atoms, 400 k-points, light settings) to 21 s (16 atoms, 192 k-points, light settings) on 16 vCPUs, summing to 1.9 min.", "r²SCAN single point, 2 runs (16 atoms, spin-polarised, light settings): 3 s (192 k-points) and 3 s (6×6×6 k-mesh) on one H100 GPU.", "r²SCAN relaxation, 2 runs (8 atoms, spin-polarised): 38 s (360 k-points, 8 steps) and 1.8 min (320 k-points, 7 steps) on 4 vCPUs.", "r²SCAN relaxation (16 atoms, 192 k-points, spin-polarised, 12 steps): 72 s on 16 vCPUs (AMD EPYC).", "r²SCAN relaxation (16 atoms, 180 k-points, spin-polarised, 5 steps): 4 s on one H100 GPU.", "r²SCAN single point with band energies, 3 runs (8 atoms, 792 k-points, spin-polarised): from 51 s (bands at 10 k-points) to 96 s (bands at 325 k-points) on 4 vCPUs, summing to 3.3 min.", "r²SCAN single point with band energies (8 atoms, 792 k-points, bands at 516 k-points, spin-polarised): 43 s on 16 vCPUs (Intel Xeon).", "r²SCAN single point with band energies (8 atoms, 792 k-points, bands at 516 k-points, spin-polarised): 5 s on one H100 GPU.", "Together these used 1.8 vCPU-hours and 15 s of an H100."]}}